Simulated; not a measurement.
{"formula": "KLi6PtO6", "space_group": "R-3m", "property": "relaxed structure and formation energy", "method": {"name": "r²SCAN", "program": "our DFT code", "known_error": "On oxides and halides in our tests, it missed measured formation enthalpies by 0.07 eV per atom and volumes by 1% on average. Its competing phases and elements may have used any of our builds. Put on one zero, their energies agreed within 0.13 meV per atom in nine of ten, but about one magnetic run in fifty ended in another state."}, "notes": ["A learned potential took the relaxation's first steps, and DFT finished it. No distortion of lower symmetry was looked for, except any that an order of spins or orbitals brings, so the crystal may be unstable against one.", "The values with spin–orbit coupling rest on a further run, with no atom moved and the spins started along c. All the others leave it out. In our tests on six compounds, our DFT code and VASP differed by 0.01 eV per atom on average in the coupling's effect on the formation energy.", "The hull is built from a list of measured and predicted phases of these elements, in the same method. Most of those were relaxed by a learned potential and then loosely by DFT, which in a few left the potential's cell as it was.", "In our tests the cohesive energies of 22 transition metals missed by 0.4 eV per atom on average, and a compound carries its elements' errors in proportion.", "The states at the Fermi level are averaged over about 0.1 eV.", "The formation energy is relative to bcc K, bcc Li, fcc Pt and O₂ molecules.", "Our list of phases has no other structure of this formula, so none was compared.", "Without a U, r²SCAN can turn an insulating oxide or halide with moments into a metal.", "The magnetic orders were compared without spin–orbit coupling, which is strong on Pt, and can change which is lowest.", "r²SCAN can give a metal moments that are too large, or that the real one lacks, and can choose the wrong order."], "caution": "Some of these results are doubtful; see the notes after them.", "values": {"formation_energy_eV_per_atom": -1.677, "energy_above_hull_meV_per_atom": 0, "cohesive_energy_eV_per_atom": 4.04, "band_gap_eV": 0.0, "states_at_fermi_level_per_eV_per_atom": 0.36, "unenhanced_sommerfeld_coefficient_mJ_per_K2_per_mol_of_atoms": 0.86, "density_g_per_cm3": 4.51, "volume_Å3_per_atom": 9.78, "magnetic_order": "ferromagnetic", "kind_of_order_is_decided_in_this_method": true, "net_moment_μB_per_formula_unit": 1.0, "formation_energy_with_spin_orbit_eV_per_atom": -1.695, "band_gap_with_spin_orbit_eV": 0.0, "states_at_fermi_level_with_spin_orbit_per_eV_per_atom": 0.19, "dimensions_of_bonding": 3, "is_polar": false, "nearest_neighbours_Å": {"Li–O": 1.92, "Pt–O": 2.02, "K–Li": 2.95}, "neighbours": {"K": "12 Li at 2.95 Å and 12 O (6 at 2.97 and 6 at 3.04 Å)", "Li": "4 O (2 at 1.92 and 2 at 1.94 Å), 5 Li (2 at 2.37, 1 at 2.63 and 2 at 2.77 Å), 1 Pt at 2.77 Å and 2 K at 2.95 Å", "Pt": "6 O at 2.02 Å [PtO₆ octahedron]", "O": "4 Li (2 at 1.92 and 2 at 1.94 Å), 1 Pt at 2.02 Å and 2 K at 2.97 and 3.04 Å"}, "shortest_distances_of_other_pairs_Å": {"K–Pt": 3.56}, "lowest_mixture_of_other_formulas": [{"formula": "Li8PtO6", "space_group": "R-3", "share_of_atoms": 0.714, "formation_energy_eV_per_atom": -1.796, "structure_is_from": "the Materials Project"}, {"formula": "K2Li2PtO4", "space_group": "C2/m", "share_of_atoms": 0.214, "formation_energy_eV_per_atom": -1.495, "structure_is_from": "Alexandria"}, {"formula": "KO2", "space_group": "P2_1/c", "share_of_atoms": 0.071, "formation_energy_eV_per_atom": -0.941, "structure_is_from": "the Materials Project"}], "energy_above_that_mixture_meV_per_atom": -7}, "structure": {"cell": {"a": 8.163, "c": 7.12}, "sites": [["K", "3a", 0, 0, 0], ["Li", "18g", 0.3391, 0, 0.5], ["Pt", "3b", 0, 0, 0.5], ["O", "18h", 0.1187, 0.8813, 0.6567]], "relaxed_in": "r²SCAN", "before_relaxation": {"source": "a guess, made by putting other elements into another crystal's structure, and relaxing or resizing it with learned potentials", "space_group": "R-3m", "cell": {"a": 8.162, "c": 7.137}, "sites": [["K", "3a", 0, 0, 0], ["Li", "18g", 0.3375, 0, 0.5], ["Pt", "3b", 0, 0, 0.5], ["O", "18h", 0.1183, 0.8817, 0.6573]]}}, "notes_on_the_results": {"notes": ["Through its 4 O, Li shares edges with 3 Li and 1 Pt, and corners with 6 Li (Li–O–Li 92 to 137°) and 2 Pt. Through its 6 O, Pt shares edges with 6 Li, and corners with 12 Li. That count leaves out K.", "The relaxed crystal is itself among the listed phases, one built by analogy with a form of KLi₆IrO₆.", "The Pt ions lie on a symmetry axis and, by a rough count from the net moment, may have their d level partly filled. Uniform strains that split it led to no clearly lower state, but no run started from a Jahn–Teller distortion that alternates from ion to ion. So r²SCAN could have missed a gap that needs such a distortion, or an order of the orbitals or charges.", "Its Fermi level lies about 0.3 eV below a gap of about 2.6 eV, with 1 hole between them for every 14 atoms.", "Spin–orbit coupling takes its largest spin moment from 0.35 to 0.21 μB."]}, "run_times": {"relaxation_and_ground_state": ["The learned potential PET-MAD, first guess at the structure, which DFT may not use (14 atoms): 12 s on 4 vCPUs (AMD EPYC).", "Our DFT code, r²SCAN single point, 7 runs (14 atoms): from 7 s (80 k-points, spin-polarised) to 27 s (350 k-points, spin-polarised, light settings) on 4 vCPUs (Intel Xeon), summing to 2.1 min.", "Our DFT code, r²SCAN single point, 11 runs (spin-polarised): from 7 s (14 atoms, 432 k-points, light settings) to 1.9 min (56 atoms, 256 k-points) on 16 vCPUs, summing to 5.8 min.", "Our DFT code, r²SCAN relaxation (14 atoms, 7×7×7 k-mesh, spin-polarised, 6 steps): 18 s on 16 vCPUs (Intel Xeon).", "Our DFT code, r²SCAN single point with band energies, 2 runs (14 atoms, 1,024 k-points, spin-polarised): 13 s (bands at 18 k-points) and 30 s (bands at 170 k-points) on 16 vCPUs.", "Our DFT code, r²SCAN single point with density of states (14 atoms, 144 k-points, 1,152-point k-mesh for the density of states, spin-polarised): 6 s on 16 vCPUs (AMD EPYC).", "Our DFT code, r²SCAN+SOC single point with density of states (14 atoms, 144 k-points, 1,152-point k-mesh for the density of states): 71 s on 16 vCPUs (Intel Xeon).", "Together these used 2.3 vCPU-hours."]}}